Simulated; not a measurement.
{"formula": "La3MgPd12", "space_group": "P4/mmm", "property": "optical response and colour of a metal", "method": {"name": "r²SCAN", "program": "dft", "known_error": "In our tests on 21 metals, its reflectance near 633 nm missed the measured one by 4 percentage points in the median, but by 19 to 28 in copper, TiN and AuAl₂, and in an earlier test by 38 in VN."}, "notes": ["The spectrum is that of independent particles, without local fields or spin–orbit coupling. The free electrons' damping isn't calculated, but taken as 0.1 eV. The transitions between bands are smeared by 0.1 eV, and their lifetimes, which would smooth peaks and dips, are left out.", "A reflectance is a flat surface's at normal incidence, and the colour is that of its mirror reflection in daylight. They and ε are means over polarisations. The film is free-standing and has that mean ε, and the sunlight is AM1.5G. The sphere is far smaller than the wavelength, and a value for a range is a mean over photon energy.", "r²SCAN misplaces the f levels of La, so the transitions from or to them are unreliable.", "The lowest plasmon is taken as the first energy at which ε₁ rises through zero with an ε₂ under 2, or under 5 if that zero is sharp. The strongest peak of energy loss can lie far higher. Over 8 eV ε₁ often grazes zero, so the plasmon can be many eV wide, and another zero could have counted. Its energy hasn't been tested against measurement."], "values": {"unscreened_plasma_energy_of_free_electrons_eV": 3.73, "least_unscreened_plasma_energy_over_polarisations_eV": 3.03, "polarisation_of_plasmon_and_onset": "across c", "lowest_plasmon_eV": 9.87, "interband_onset_eV": null, "reflectance_percent": {"450 nm": 49, "550 nm": 48, "633 nm": 45, "650 nm": 45}, "permittivity_at_633_nm": {"ε1": 12, "ε2": 17}, "interband_ε2": {"0.5 eV": 27, "0.75 eV": 13, "1 eV": 7.5, "1.25 eV": 7.8, "1.5 eV": 13, "2 eV": 17, "3 eV": 18, "5 eV": 10}, "colour_CIELAB": {"L*": 75, "a*": -3, "b*": -2, "C*": 3}, "sunlight_absorbed_by_an_opaque_piece_percent": 52, "daylight_through_a_10_nm_film_percent": 23, "width_of_hyperbolic_range_eV": 0.0, "absorption_of_a_small_sphere_in_water_um2_per_um3": {"400 to 700 nm": 11, "700 to 1350 nm": 6.2}, "mean_interband_ε2_from_800_to_2500_nm": 12}, "structure": {"cell": {"a": 4.178, "c": 16.264}, "sites": [["La", "1a", 0, 0, 0], ["La", "2g", 0, 0, 0.2618], ["Mg", "1b", 0, 0, 0.5], ["Pd", "1c", 0.5, 0.5, 0], ["Pd", "1d", 0.5, 0.5, 0.5], ["Pd", "2h", 0.5, 0.5, 0.2576], ["Pd", "4i", 0, 0.5, 0.1291], ["Pd", "4i", 0, 0.5, 0.3887]], "relaxed_in": "r²SCAN", "starting_structure": "a calculated one from the Alexandria database"}, "ground_state": {"method": "r²SCAN", "program": "dft", "energy_above_hull_meV_per_atom": 15, "magnetic_order": "none"}, "notes_on_the_results": {"notes": ["The free electrons' plasma energy is 3.73 eV (4.0 across c and 3.0 along c). The plasmon is given for light polarised across c, where the crystal conducts best. That polarisation's ε₁ first rises through zero at 1.01 eV, but with an ε₂ of 8.9 that is too damped to count as a plasmon. The lowest zero that is sharp, or has little loss, is the plasmon at 9.87 eV.", "Up to 8 eV, the mean ε₂ of the transitions between bands has a local peak of 22 at 2.5 eV. For light polarised across c, the ε₂ of the transitions between bands is already over 1 at 0.3 eV, the lowest energy that is looked at, so no onset is given. A clear window, in which it stays under 1 just above the plasmon, is looked for only where the plasmon lies under 5 eV.", "Between 0.5 and 5 eV, a small sphere of it in water absorbs with its most prominent peak at 0.99 eV, where its cross-section for each volume is 11 μm² per μm³ and ε is −2.0 + 8.7i for the polarisation that absorbs most. By 5 eV that cross-section has risen further, to 51. The sphere's plasmon needs ε₁ near −3.5 and a small ε₂.", "From 3.08 eV to 3.28 eV, ε₁ is negative for one polarisation and positive for another, and that is the widest of several such stretches. But to count as hyperbolic it has to be larger in size than ε₂ in both, and no such range is 0.05 eV wide. Within that stretch it comes nearest at 3.16 eV, where ε is −0.73 + 15i across c and 2.0 + 15i along c."]}, "run_times": {"this_property": ["r²SCAN single point with independent-particle optics (16 atoms, 256 k-points, 128-point k-mesh for the optics, 312 bands, k·p interpolation between the k-points): 8.2 min on 4 vCPUs (Intel Xeon)."]}}